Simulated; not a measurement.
{"film": "amorphous In–Ga–Zn oxide (In:Ga:Zn = 1:4:1)", "defect": "an oxygen vacancy", "method": "Plane-wave PAW DFT in VASP 6.6.1, with the potentials In_d, Ga_d_GW, Zn, O and H, at 450 eV, in a periodic amorphous cell of about 72 metal atoms, made self-consistent at the one k-point (¼, ¼, ¼). Each run begins with a rough one in PBEsol, which in a charged cell gives a BRMIX warning, as it starts from neutral atoms. Every run is a single point at a structure that r²SCAN relaxed in our DFT code, in a cell that a learned potential had quenched. A defect's structure is a minimum from a search about one site. It needn't be the lowest there, nor its charge the stable one. The cell has one defect for about 100 O, and a uniform background cancels any charge. Its O are matched to the perfect film's by the least movement, which also names any vacant site, and a distance from the defect is from the nearest of that site and its H. r²SCAN and LAK are meta-GGAs, and HSE06 is a screened hybrid. A hyperfine coupling, as ESR or ENDOR sees it, is between the cell's one unpaired electron and a nucleus, with the atoms at rest, scalar relativity and no spin–orbit coupling. It has an isotropic (Fermi contact) part and a dipolar one, and its principal values include both. The core's polarisation is included for O, and left out for the metals. The nuclear g-factors are 5.586 for ¹H, −0.758 for ¹⁷O, 1.231 for ¹¹⁵In, 1.344 for ⁶⁹Ga and 0.350 for ⁶⁷Zn, from PySCF's table. An atom's spin is that within its own sphere, so the atoms' spins add up to less than one, and H's small sphere holds only about 37% of a neutral H atom's. The spread is the share of the atoms over which the spin lies, by the participation ratio of their spins' sizes. The pattern's standard deviation is that in field of all the ESR lines together, resolved splittings included, from the couplings of all the cell's In, Ga and H, taken as those isotopes, over all directions, at a g of 2 and in a much greater field. It isn't one line's width, and where one nucleus gives most of it, ESR may see separate lines. In, Ga and Zn count as bonded to O within 2.65, 2.35 and 2.5 Å, and to H within 2.45, 2.2 and 2.25, and H to O within 1.3.", "film's_making": "The film is modelled by 8 cubic, periodic and stoichiometric cells of 174 atoms, with no surface and no hydrogen of their own. A learned potential cooled each from a melt, at 10 K/ps from 1,900 to 700 K, at no pressure. r²SCAN relaxed the cells to zero pressure, though a cube keeps a shear stress of about 1 GPa, and aged them: it put a vacancy (neutral, and +2) or a proton at each O, or a hydride beside each metal atom, relaxed, undid that and relaxed again, and kept any form that was over 0.04 eV lower with no O–O or metal–metal bond. A wider search can still find lower ones. A sputtered or ALD film isn't made so, and its structure may differ.", "known_errors": "Such a form is almost never the stable one, and many sites have none. Of about 2,100, 99% lay over the mean of the two neighbouring charges in HSE06, and a neutral H atom by 1.7 to 3.2 eV. In eight small radicals in r²SCAN, each element's largest principal values were on average within 3% of those of PySCF with all electrons. In another, whose spin lies in a p orbital of O, r²SCAN's isotropic part there was 50% too large, and HSE06's 4%. At a Zn with spin in its d shell, the core's term that is left out can exceed the isotropic coupling. In six defects' cells in r²SCAN, four k-points moved the largest isotropic coupling by at most 3%, though in three the gap closed, so a larger cell, which wasn't tried, might not hold the electron so. LAK's and HSE06's values are at r²SCAN's structure, and would differ at their own. No second code has repeated a film.", "lab_check": "Against the largest principal values at ten nuclei, of interstitial Zn in ZnSe, H in CaF₂, muonium in MgO and the radicals ZnH, GaO and InO, HSE06's median miss was 5%, with eight within 30%, which passes our bars of 15% and three quarters. r²SCAN's was 5%, and LAK's 6%. But the only Ga and In among them, in GaO and InO, were 46 and 68% too small in HSE06, 30 and 44% in r²SCAN, and 10 and 12% in LAK. We found no measured coupling of a vacancy, or in a film.", "series": "Hyperfine couplings: oxygen vacancies in amorphous In–Ga–Zn oxide (In:Ga:Zn = 1:4:1)", "cell": {"name": "cell 3, site 72", "atoms_with_no_defect": "In12 Ga48 Zn12 O102", "side_Å": 12.95, "film's_density_g/cm³": 5.53}, "charge": "+1", "metals_about_the_vacant_site_in_the_perfect_film": "Ga3", "atoms_within_4_Å_of_the_defect_or_described_below,_by_their_numbers_in_this_cell,_xyz_in_Å": "the vacant site: 0.00 0.00 0.00; Ga 47: 1.53 -0.55 0.76; Ga 13: -0.51 1.98 0.27; O 154: -2.09 1.01 -0.21; O 113: -0.25 1.87 2.10; O 132: 1.22 2.56 -0.08; O 142: -1.42 -0.99 -2.25; O 111: 0.88 -1.61 2.21; O 120: 2.87 0.21 -0.63; Ga 58: -2.76 -0.44 -1.18; O 137: 2.20 -2.21 -0.07; Zn 71: 2.10 0.27 -2.31; O 86: 2.65 0.49 1.88; O 151: 0.75 1.33 -3.02; Ga 19: -0.65 0.26 -3.44; O 100: -2.29 -0.30 2.76; Zn 60: 1.65 2.00 2.70; Ga 54: -1.28 1.15 3.41; O 140: -3.52 -1.49 0.07; O 147: 1.85 -1.55 -3.03; O 97: -1.60 3.51 -0.40; Ga 12: 1.87 -2.91 -1.79; In 10: 4.50 -1.09 -0.24; In 8: 1.14 4.63 -0.14", "electrons": "one more than O²⁻, OH⁻, H⁻ and H₂ need", "spin's_spread": {"r²SCAN": 0.032, "LAK": 0.033, "HSE06": 0.028}, "atom_with_the_most_spin_in_its_sphere": {"r²SCAN": "Ga 47", "LAK": "Ga 47", "HSE06": "Ga 47"}, "nuclei,_which_are_any_H_and_the_atoms_with_the_most_spin_or_contact_density": [{"nucleus": "⁶⁹Ga of atom 47", "neighbours": "O at 1.90, 1.92, 1.97 and 2.07 Å; nearest metal In at 3.11 Å", "from_the_defect_Å": 1.79, "in_the_perfect_film": "O at 1.84, 1.88, 1.91, 1.95 and 2.07 Å; nearest metal In at 3.08 Å", "moved_from_there_Å": 0.06, "spin_in_s,_p_and_d": {"r²SCAN": "0.124 0.105 0.005", "LAK": "0.127 0.103 0.004", "HSE06": "0.132 0.107 0.008"}, "isotropic_coupling_MHz": {"r²SCAN": 2427, "LAK": 2512, "HSE06": 2544}, "principal_values_MHz": {"r²SCAN": [2362, 2363, 2556], "LAK": [2442, 2443, 2650], "HSE06": [2476, 2477, 2679]}}, {"nucleus": "¹⁷O of atom 111", "neighbours_(and_how_many_O_each_metal_has)": "Ga at 1.87 Å (4 O), Ga at 1.92 Å (4 O), In at 2.19 Å (5 O)", "from_the_defect_Å": 2.87, "in_the_perfect_film": "Ga at 1.86 Å (4 O), Ga at 1.91 Å (5 O), In at 2.17 Å (5 O)", "moved_from_there_Å": 0.06, "spin_in_s,_p_and_d": {"r²SCAN": "0.007 0.032 0.000", "LAK": "0.007 0.037 0.000", "HSE06": "0.007 0.032 0.000"}, "isotropic_coupling_MHz": {"r²SCAN": -61.1, "LAK": -64.3, "HSE06": -62.0}, "principal_values_MHz": {"r²SCAN": [-54.2, -54.5, -74.5], "LAK": [-57.2, -57.4, -78.3], "HSE06": [-55.0, -55.3, -75.7]}}, {"nucleus": "¹⁷O of atom 120", "neighbours_(and_how_many_O_each_metal_has)": "Zn at 1.85 Å (4 O), Ga at 2.07 Å (4 O), In at 2.12 Å (5 O), In at 2.13 Å (6 O)", "from_the_defect_Å": 2.95, "in_the_perfect_film": "Zn at 1.85 Å (4 O), Ga at 2.07 Å (5 O), In at 2.09 Å (5 O), In at 2.15 Å (6 O)", "moved_from_there_Å": 0.04, "spin_in_s,_p_and_d": {"r²SCAN": "0.007 0.030 0.000", "LAK": "0.007 0.034 0.000", "HSE06": "0.008 0.030 0.000"}, "isotropic_coupling_MHz": {"r²SCAN": -66.9, "LAK": -65.6, "HSE06": -70.6}, "principal_values_MHz": {"r²SCAN": [-60.7, -60.8, -79.2], "LAK": [-59.0, -59.2, -78.4], "HSE06": [-64.1, -64.1, -83.5]}}, {"nucleus": "⁶⁹Ga of atom 13", "neighbours": "O at 1.85, 1.86, 1.92 and 2.00 Å; nearest metal In at 3.15 Å", "from_the_defect_Å": 2.06, "in_the_perfect_film": "O at 1.86, 1.91, 1.97, 1.98 and 2.00 Å; nearest metal Ga at 2.91 Å", "moved_from_there_Å": 0.07, "spin_in_s,_p_and_d": {"r²SCAN": "0.012 0.010 0.007", "LAK": "0.009 0.007 0.007", "HSE06": "0.011 0.011 0.008"}, "isotropic_coupling_MHz": {"r²SCAN": 231, "LAK": 192, "HSE06": 215}, "principal_values_MHz": {"r²SCAN": [220, 223, 251], "LAK": [180, 183, 214], "HSE06": [203, 206, 236]}}, {"nucleus": "¹¹⁵In of atom 8", "neighbours": "O at 2.03, 2.05, 2.07 and 2.07 Å; nearest metal Ga at 3.15 Å", "from_the_defect_Å": 4.77, "in_the_perfect_film": "O at 2.03, 2.06, 2.08, 2.11 and 2.36 Å; nearest metal Ga at 3.05 Å", "moved_from_there_Å": 0.14, "spin_in_s,_p_and_d": {"r²SCAN": "0.006 0.003 0.000", "LAK": "0.006 0.003 0.000", "HSE06": "0.006 0.003 0.000"}, "isotropic_coupling_MHz": {"r²SCAN": 194, "LAK": 163, "HSE06": 168}, "principal_values_MHz": {"r²SCAN": [190, 191, 200], "LAK": [159, 160, 170], "HSE06": [165, 165, 175]}}, {"nucleus": "¹¹⁵In of atom 10", "neighbours": "O at 2.00, 2.05, 2.12, 2.13 and 2.56 Å; nearest metal Ga at 3.17 Å", "from_the_defect_Å": 4.63, "in_the_perfect_film": "O at 1.99, 2.05, 2.09, 2.14 and 2.55 Å; nearest metal Ga at 3.13 Å", "moved_from_there_Å": 0.04, "spin_in_s,_p_and_d": {"r²SCAN": "0.007 0.002 0.000", "LAK": "0.006 0.001 0.000", "HSE06": "0.007 0.002 0.000"}, "isotropic_coupling_MHz": {"r²SCAN": 212, "LAK": 173, "HSE06": 185}, "principal_values_MHz": {"r²SCAN": [210, 211, 216], "LAK": [172, 172, 177], "HSE06": [183, 183, 190]}}], "ESR_pattern's_standard_deviation_mT": {"whole": {"r²SCAN": 104.4, "LAK": 105.2, "HSE06": 107.0}, "without_the_nucleus_that_adds_most": {"r²SCAN": 38.6, "LAK": 31.6, "HSE06": 33.3}}, "run_times": ["r²SCAN single point with spin, and hyperfine couplings, in VASP (173 atoms): 1,780 s on 16 vCPUs (Intel Xeon).", "LAK single point with spin, and hyperfine couplings, in VASP (173 atoms): 2,928 s on 16 vCPUs (AMD EPYC).", "HSE06 single point with spin, and hyperfine couplings, in VASP (173 atoms): 4,118 s on 32 vCPUs (Intel Xeon)."]}